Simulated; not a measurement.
{"reaction": "[Au(H₂O)₄]³⁺ + C₆H₅N₃ ⇌ [Au(C₆H₅N₃)(H₂O)₃]³⁺ + H₂O", "what": "Binding of C₆H₅N₃, to give Au(III) with 1 × benzotriazole, at a net charge of +3", "ligand": {"name": "benzotriazole", "as_a_neutral_molecule": "C₆H₅N₃", "SMILES_without_its_movable_protons,_and_with_its_donors_numbered": "c12ccccc1[n-:1][n:2][n:3]2"}, "about": "An equilibrium in water at 25 °C and infinite dilution, of the sort that decides what wet etches, cleans and polishes dissolve and keep in solution. A complex here has one central atom, and is given in its lowest form found, with whatever number of bound waters that has. Ions and ligands are crossed to fill series, so many of these species would really precipitate, polymerise or react further, or form too slowly to be seen, and none of that is considered.", "series": ["Binding of C₆H₅N₃, to give M(III) with 1 × benzotriazole, at a net charge of +3", "Binding of L, with a charge of 0, to give Au(III) with 1 × L, at a net charge of +3", "Binding of C₆H₅N₃, to give Au(III) with n × benzotriazole, at a net charge of +3"], "method": {"solvent": "There are two models of the water, both inside a continuum. The fuller one gives each solute 12 explicit outer waters, beyond any that are bound to its centre. The other has no outer waters. The continuum has no hydrogen bonds, and hydrates small or highly charged ions too weakly, so without outer waters a reaction that neutralises charge is often too favourable by many powers of ten.", "structures": "The learned potential OrbMol-v2, with a cheap continuum and corrections from DFT, searched the number of bound waters, the donors, the protons' places, the shape and the conformation. The lowest forms were then relaxed in B3LYP-D4 by PySCF, in C-PCM water with SMD's radii, with def2-SVP on H to F, def2-TZVP on heavier atoms (less the main groups' f functions), and diffuse functions on N, chalcogens and halogens. They were ranked by their free energy in ωB97M-V, the main method, less 8 kJ/mol for each bound water, which is our estimate of its gain from outer waters. The lowest was given outer waters, as were any close second and any likely form with one or two more bound waters, which may last only among outer ones. The lowest of those was then taken, by that method and the potential's vibrations, or by DFT's own where those were in doubt. It's used in every method. The model with no outer waters uses the form from which that cluster was begun, which needn't be its own lowest. Except under its clusters, a species is described below as it is with no outer waters.", "outer_waters": "The learned potential searched about 250 arrangements of the outer waters on that form, and B3LYP-D4 relaxed the whole of the likeliest cluster in which the solute keeps its protons and ligands. Its vibrations are from one-sided differences of DFT's forces, less the potential's estimate of their anharmonic error. A solute X has the chemical potential of X(H₂O)₁₂, less that of (H₂O)₁₂ at a twelfth of the liquid's concentration. One minimum so stands for the liquid's many arrangements. Bound waters may come off as it relaxes, which leaves more than 12 outer ones, and those further ones are subtracted at water's own chemical potential. The solute's conformation isn't searched again among the waters, so it may keep an inner hydrogen bond that they would really open. A free ligand, or an ion with only water's ligands, usually has the mean of two or three independent searches. Any CCSD(T) value with outer waters is ωB97M-V's, plus what CCSD(T) changes in the reaction without them, in which each proton is for this counted as H₃O⁺ less H₂O. There is none if a species has another form among the waters.", "free_energies": "All methods share the terms for nuclear motion: a rigid rotor with B3LYP-D4's unscaled harmonic vibrations, from differences of its forces, with Grimme's free-rotor entropy for modes under about 100 cm⁻¹. Small imaginary wavenumbers, which waters' nearly free turns often give, count as real. The terms include the spin's multiplicity and the symmetry number, which for a complex and its clusters is that of its donors on the nearest ideal polyhedron, halved if it's chiral and its ligand isn't. A linear complex has the whole molecule's, if that is larger. Other forms, conformers and orbital degeneracy aren't counted. Solutes are at 1 mol/L, and water is the pure liquid.", "energies": "Final energies are single points by PySCF, in the def2-TZVPD basis with density fitting, in SMD's continuum of water at 25 °C, with SMD18's radii for Br and I and at least 2 Å for each metal. Elements past Kr have def2's scalar-relativistic core potentials, and there is no other relativity, no spin–orbit coupling and no counterpoise correction. The second continuum is C-PCM, with 1.2 times the van der Waals radii (1.32 Å for H, and at least 2.4 Å for metals) and no surface tensions. The values in a vacuum are on the same structures. There most ions with two or more negative charges don't bind their last electrons, which only the basis holds in. CCSD(T) is a composite estimate of its basis limit in a vacuum, with ωB97M-V's solvation energy added: Hartree–Fock in quadruple zeta, MP2's correlation extrapolated from triple and quadruple zeta (both by PySCF), and Psi4's DLPNO-CCSD(T) less its local MP2 in triple zeta, with its normal cut-offs, but for a tight one on pairs and looser ones on triples. The bases are jun-cc-pV(n+d)Z for H, B to F and Al to Cl, cc-pwCVnZ for the d block, and aug-cc-pwCVnZ less its highest diffuse shell for the heavier p block, with core potentials from Cu on. The d block's outer cores and the heavier p block's d shells are correlated, and other cores are frozen. On 14 small reactions of ours, the local approximation was 0.014 eV (0.6% of their mean size) from canonical CCSD(T) on average, and at most 0.04 eV (3%), and bound every complex a little too weakly.", "water": "With outer waters, a water molecule's chemical potential is the step from (H₂O)₁₂ to (H₂O)₁₃, by the means of about 16 searches of each. Without them, it's that of one molecule in the continuum, at 55.34 mol/L.", "properties": "Charges, spins and Wiberg's bond orders are of ωB97M-V's orbitals in SMD, in intrinsic atomic orbitals that are built on the free atoms' Hartree–Fock orbitals. The frontier levels are that calculation's too, where the lowest empty one is often a diffuse state, and the dipole is about the centre of mass.", "tests": "Of 464 species that were searched again with twice the starts, 13 came out over 14 kJ/mol lower with outer waters, which is 2.5 powers of ten in a constant, and 13 as much higher. The largest fall was 25 kJ/mol. Of 925 searches of outer waters on ions that had several, 1 ended over 25 kJ/mol above their middle one, or the lower of two. Such a stray is left out, but wouldn't be noticed in a complex with a ligand, which nearly always has only one. In 189 reactions with no outer waters, ωB97M-V/def2-QZVPPD was 2.9 kJ/mol from the main method on average (4.2% of their free energies' mean size). In 189 reactions with no outer waters, ωB97M-V by Psi4 was 0.9 kJ/mol from the main method on average (1.3% of their free energies' mean size).", "runs": "The runs below include those on rival forms, whose warnings needn't apply to the forms that are used."}, "results": [{"model": "with 12 outer waters", "equation": "[Au(H₂O)₄]³⁺ + C₆H₅N₃ ⇌ [Au(C₆H₅N₃)(H₂O)₃]³⁺ + H₂O", "known_error": "Against 553 binding constants that were measured, or follow from measured constants, ωB97M-V's values with 12 outer waters were 2.5 powers of ten off on average (50% of their mean size), with a mean error of +1.8. The other methods' average misses were: PBE0-D3(BJ) 3.3, r²SCAN-D4 2.9, CCSD(T) 2.5 (on 131). Between like-charged cases that differ only in the ion or the ligand, the 2741 changes were off by 67% of their measured mean size, and 92% of the 1754 of a power of ten or more had the right sign. Within one oxidation state, the 2708 changes were off by 67% of their measured mean size, and 92% of the 1736 of a power of ten or more had the right sign. The check of ωB97M-V, whose marks were 2 powers of ten, 50% and 85%, was missed. For the 270 with a ligand that we class, like this one, as binding by one donor, the mean error was +0.3, with a standard deviation of 1.9. Too few have this case's charges or this ion or this ligand to give an error for those.", "scatter": "Independent searches of one solute's outer waters scatter by about 6 kJ/mol, which here is a standard deviation of about 1.3 in the value.", "log₁₀ K of binding": {"ωB97M-V": 6.6, "PBE0-D3(BJ)": 7.1, "r²SCAN-D4": 6.4, "CCSD(T)": 8.0}, "agreement": "The 4 methods agree in sign, and span 1.6, or 24% of ωB97M-V's value. They share the structures and the model of the water, whose errors aren't in that spread."}, {"model": "with no outer waters", "equation": "[Au(H₂O)₄]³⁺ + C₆H₅N₃ ⇌ [Au(C₆H₅N₃)(H₂O)₃]³⁺ + H₂O", "known_error": "Against 553 binding constants that were measured, or follow from measured constants, ωB97M-V's values with no outer waters were 9.3 powers of ten off on average (185% of their mean size), with a mean error of +9.3. The other methods' average misses were: PBE0-D3(BJ) 10.0, r²SCAN-D4 10.1, LC-ωPBE-D3(BJ) 10.4, CCSD(T) 9.1 (on 188). Between like-charged cases that differ only in the ion or the ligand, the 2741 changes were off by 121% of their measured mean size, and 93% of the 1754 of a power of ten or more had the right sign. Within one oxidation state, the 2708 changes were off by 120% of their measured mean size, and 93% of the 1736 of a power of ten or more had the right sign. The check of ωB97M-V, whose marks were 2 powers of ten, 50% and 85%, was missed. For the 270 with a ligand that we class, like this one, as binding by one donor, the mean error was +6.9, with a standard deviation of 5.1. Too few have this case's charges or this ion or this ligand to give an error for those.", "log₁₀ K of binding": {"ωB97M-V": 12.2, "PBE0-D3(BJ)": 13.8, "r²SCAN-D4": 13.0, "LC-ωPBE-D3(BJ)": 14.1, "CCSD(T)": 13.5}, "agreement": "The 5 methods agree in sign, and span 1.9, or 16% of ωB97M-V's value. They share the structures and the model of the water, whose errors aren't in that spread.", "in_another_continuum": {"ωB97M-V in C-PCM": 16.6}}], "free_energy's_parts_kJ_per_mol": {"ωB97M-V energy in a vacuum": -423.0, "ωB97M-V SMD solvation": 332.9, "B3LYP-D4 nuclear motion, with spin and symmetry": 20.5, "total with no outer waters": -69.6, "ωB97M-V change to the model with outer waters": 31.7, "total with 12 outer waters": -37.9}, "species": [{"species": "[Au(H₂O)₄]³⁺", "spin": "singlet", "spins_tried": ["singlet"], "coordination_number": 4, "shape": "square planar", "bonds_to_the_centre": [{"donor": "H₂O", "B3LYP-D4_lengths_Å": [2.005, 2.006, 2.009, 2.01], "ωB97M-V_bond_orders": [0.42, 0.42, 0.41, 0.41]}], "ωB97M-V_charges_e": {"Au": 1.64, "H₂O, on average": 0.34}, "most_positive_proton": {"on": "O", "ωB97M-V_charge_e": 0.486, "B3LYP-D4_bond_length_Å": 0.983}, "ωB97M-V_levels_eV": {"highest filled": -14.018, "lowest empty": -3.319}, "ωB97M-V_dipole_D": 3.9, "ωB97M-V_SMD_solvation_energy_kJ_per_mol": -2178.4, "CCSD_T1_diagnostic": 0.0157, "B3LYP-D4_zero_point_energy_kJ_per_mol": 276.8, "B3LYP-D4_symmetric_stretch_of_the_bonds_to_the_centre_cm⁻¹": 516, "symmetry_number": 8, "searched": {"relaxations by the learned potential": 264, "constitutions ranked by DFT": 4, "forms that DFT began to relax": 7}, "its_clusters_with_outer_waters": [{"hydrogen_bonds_given_to_the_outer_waters": 8, "hydrogen_bonds_taken_from_them": 1, "ωB97M-V_charge_on_them_e": 1.13, "B3LYP-D4_bonds_to_the_centre_Å": {"H₂O": [1.992, 2.002, 2.002, 2.007]}, "ωB97M-V_chemical_potential_less_that_with_no_outer_waters_kJ_per_mol": -177.4}, {"hydrogen_bonds_given_to_the_outer_waters": 8, "hydrogen_bonds_taken_from_them": 0, "ωB97M-V_charge_on_them_e": 1.13, "B3LYP-D4_bonds_to_the_centre_Å": {"H₂O": [1.994, 1.999, 1.999, 2.001]}, "ωB97M-V_chemical_potential_less_that_with_no_outer_waters_kJ_per_mol": -181.1}, {"hydrogen_bonds_given_to_the_outer_waters": 8, "hydrogen_bonds_taken_from_them": 1, "ωB97M-V_charge_on_them_e": 1.11, "B3LYP-D4_bonds_to_the_centre_Å": {"H₂O": [1.993, 2.0, 2.009, 2.01]}, "ωB97M-V_chemical_potential_less_that_with_no_outer_waters_kJ_per_mol": -176.1}]}, {"species": "C₆H₅N₃", "spin": "singlet", "the_ligands'_movable_protons_are_on": {"ring N (like atom 1)": 1}, "most_positive_proton": {"on": "N", "ωB97M-V_charge_e": 0.377, "B3LYP-D4_bond_length_Å": 1.019}, "ωB97M-V_most_negative_donor's_charge_e": -0.27, "ωB97M-V_levels_eV": {"highest filled": -8.981, "lowest empty": 0.652}, "ωB97M-V_dipole_D": 5.94, "ωB97M-V_SMD_solvation_energy_kJ_per_mol": -43.2, "CCSD_T1_diagnostic": 0.0121, "B3LYP-D4_zero_point_energy_kJ_per_mol": 279.1, "symmetry_number": 1, "searched": {"relaxations by the learned potential": 176, "constitutions ranked by DFT": 2, "forms that DFT began to relax": 2}, "its_clusters_with_outer_waters": [{"hydrogen_bonds_given_to_the_outer_waters": 1, "hydrogen_bonds_taken_from_them": 2, "ωB97M-V_charge_on_them_e": -0.08, "ωB97M-V_chemical_potential_less_that_with_no_outer_waters_kJ_per_mol": 19.0}, {"hydrogen_bonds_given_to_the_outer_waters": 1, "hydrogen_bonds_taken_from_them": 2, "ωB97M-V_charge_on_them_e": -0.08, "ωB97M-V_chemical_potential_less_that_with_no_outer_waters_kJ_per_mol": 19.6}, {"hydrogen_bonds_given_to_the_outer_waters": 1, "hydrogen_bonds_taken_from_them": 2, "ωB97M-V_charge_on_them_e": -0.07, "ωB97M-V_chemical_potential_less_that_with_no_outer_waters_kJ_per_mol": 11.4}]}, {"species": "[Au(C₆H₅N₃)(H₂O)₃]³⁺", "spin": "singlet", "spins_tried": ["singlet"], "coordination_number": 4, "shape": "square planar", "opposite_each_other": ["H₂O and H₂O", "H₂O and ring N (like atom 1) of C₆H₅N₃"], "bonds_to_the_centre": [{"donor": "ring N (like atom 1) of C₆H₅N₃", "B3LYP-D4_lengths_Å": [1.982], "ωB97M-V_bond_orders": [0.52]}, {"donor": "H₂O", "B3LYP-D4_lengths_Å": [2.014, 2.017, 2.041], "ωB97M-V_bond_orders": [0.4, 0.4, 0.33]}], "ωB97M-V_charges_e": {"Au": 1.57, "C₆H₅N₃": 0.48, "H₂O, on average": 0.31}, "the_ligands'_movable_protons_are_on": {"ring N (like atom 1)": 1}, "most_positive_proton": {"on": "O", "ωB97M-V_charge_e": 0.484, "B3LYP-D4_bond_length_Å": 0.982}, "ωB97M-V_levels_eV": {"highest filled": -9.799, "lowest empty": -2.935}, "ωB97M-V_dipole_D": 10.36, "ωB97M-V_SMD_solvation_energy_kJ_per_mol": -1858.0, "CCSD_T1_diagnostic": 0.0142, "B3LYP-D4_zero_point_energy_kJ_per_mol": 497.0, "symmetry_number": 2, "searched": {"relaxations by the learned potential": 220, "constitutions ranked by DFT": 8, "forms that DFT began to relax": 8}, "B3LYP-D4_harmonic_wavenumbers_cm⁻¹": "66 95 117 168 177 183 185 202 212 226 248 270 290 328 444 468 500 510 540 556 572 658 660 717 718 775 784 788 801 811 884 917 953 988 996 1016 1019 1041 1072 1134 1150 1217 1271 1320 1336 1375 1430 1431 1480 1548 1592 1597 1632 1651 1672 3204 3213 3224 3230 3533 3599 3611 3634 3673 3677 3701", "B3LYP-D4_atoms_Å": "Au 0.000 0.000 0.000; C 0.111 0.855 4.064; C 0.447 1.656 5.165; C 1.136 2.822 4.872; C 1.483 3.185 3.541; C 1.152 2.397 2.451; C 0.452 1.217 2.744; N -0.051 0.194 1.972; N -0.642 -0.720 2.684; N -0.552 -0.337 3.930; H 0.176 1.370 6.182; H 1.425 3.488 5.688; H 2.028 4.117 3.378; H 1.411 2.665 1.426; O -2.014 0.024 0.014; O 2.012 -0.086 0.102; O 0.028 -0.271 -2.023; H -0.960 -0.926 4.662; H -2.374 0.910 -0.207; H -2.389 -0.609 -0.637; H 2.425 0.805 0.143; H 2.400 -0.548 -0.672; H 0.810 0.134 -2.455; H -0.762 0.103 -2.466", "its_clusters_with_outer_waters": [{"hydrogen_bonds_given_to_the_outer_waters": 7, "hydrogen_bonds_taken_from_them": 1, "ωB97M-V_charge_on_them_e": 0.96, "B3LYP-D4_bonds_to_the_centre_Å": {"ring N (like atom 1) of C₆H₅N₃": [1.999], "H₂O": [1.999, 2.004, 2.008]}, "ωB97M-V_chemical_potential_less_that_with_no_outer_waters_kJ_per_mol": -138.8}], "the_first_cluster's_B3LYP-D4_atoms_Å": "Au 0.000 0.000 0.000; C 0.720 1.013 3.982; C 1.189 1.887 4.977; C 1.724 3.083 4.527; C 1.794 3.410 3.144; C 1.334 2.550 2.160; C 0.794 1.335 2.612; N 0.241 0.253 1.968; N -0.147 -0.661 2.815; N 0.133 -0.223 4.016; H 1.129 1.632 6.035; H 2.104 3.804 5.255; H 2.224 4.371 2.854; H 1.383 2.792 1.098; O -1.973 -0.203 0.314; O 1.972 0.243 -0.217; O -0.267 -0.256 -1.969; H -0.111 -0.819 4.855; H -2.515 0.539 -0.149; H -2.344 -1.083 -0.065; H 2.160 0.943 -0.983; H 2.401 -0.633 -0.537; H 0.618 -0.378 -2.506; H -0.786 0.587 -2.374; O -1.472 1.737 -2.839; H -0.879 2.492 -2.608; H -2.241 1.800 -2.224; O -0.482 -1.711 6.199; H -0.174 -2.631 6.151; H -1.438 -1.779 6.356; O 1.804 -0.688 -3.364; H 2.366 -1.208 -2.746; H 1.435 -1.336 -4.017; O -5.027 -0.549 -1.718; H -5.129 -0.665 -2.675; H -4.415 -1.265 -1.434; O 3.096 -1.842 -1.196; H 4.086 -1.826 -1.088; H 2.797 -2.711 -0.883; O 0.384 3.641 -2.122; H 0.487 4.418 -2.695; H 0.240 4.002 -1.231; O 2.443 1.820 -2.111; H 2.284 1.213 -2.860; H 1.728 2.501 -2.160; O 0.520 -2.539 -4.914; H 0.058 -2.193 -5.693; H -0.186 -2.729 -4.261; O -3.445 1.463 -0.960; H -4.131 0.813 -1.286; H -3.916 2.149 -0.462; O -3.070 -2.286 -0.717; H -3.284 -3.018 -0.117; H -2.465 -2.653 -1.411; O -1.167 -2.842 -2.593; H -0.835 -1.949 -2.354; H -0.557 -3.458 -2.155; O 5.772 -1.757 -0.930; H 6.202 -1.381 -1.716; H 6.058 -1.187 -0.199"}], "run_times": ["a search by a learned potential (OrbMol-v2, with a cheap continuum), with single points by B3LYP-D4 in C-PCM water in PySCF, 3 runs (3 to 14 atoms): 18 to 173 s each on 8 vCPUs (AMD EPYC, Intel Xeon).", "relaxation of the likeliest forms by B3LYP-D4 in C-PCM water, in PySCF, 3 runs (3 to 14 atoms): 17 to 356 s each on 4 vCPUs (AMD EPYC).", "a search by a learned potential (OrbMol-v2, with a cheap continuum), with single points and forces by B3LYP-D4 in C-PCM water in PySCF (16 atoms): 75 s on 8 vCPUs (Intel Xeon).", "relaxation of the likeliest forms by B3LYP-D4 in C-PCM water, in PySCF, 2 runs (16 to 24 atoms): 182 to 1,358 s each on 8 vCPUs (AMD EPYC).", "vibrations by B3LYP-D4 in C-PCM water, in PySCF, 3 runs (3 to 14 atoms): 5 to 401 s each on 4 vCPUs (AMD EPYC).", "def2-TZVPD single points in PySCF, in four functionals in SMD water, and in ωB97M-V also in C-PCM and a vacuum, 9 runs (3 to 24 atoms): 11 to 1,201 s each on 4 vCPUs (AMD EPYC).", "a search of outer waters by a learned potential (OrbMol-v2, with a cheap continuum), 7 runs (49 to 60 atoms): 633 to 1,589 s each on 32 vCPUs (AMD EPYC, Intel Xeon).", "relaxation with outer waters by B3LYP-D4 in C-PCM water, in PySCF, 7 runs (49 to 60 atoms): 621 to 1,398 s each on 16 vCPUs (AMD EPYC).", "vibrations with outer waters by B3LYP-D4 in C-PCM water, in PySCF, 15 runs (49 to 60 atoms): 932 to 2,104 s each on 32 vCPUs (AMD EPYC, Intel Xeon).", "def2-TZVPD single points in PySCF, in three functionals in SMD water, 6 runs (49 to 50 atoms): 852 to 1,181 s each on 16 vCPUs (AMD EPYC, Intel Xeon).", "a search by a learned potential (OrbMol-v2, with a cheap continuum), with single points and forces by B3LYP-D4 in C-PCM water in PySCF (27 atoms): 386 s on 16 vCPUs (AMD EPYC).", "vibrations by B3LYP-D4 in C-PCM water, in PySCF (24 atoms): 1,010 s on 16 vCPUs (AMD EPYC).", "def2-TZVPD single points in PySCF, in three functionals in SMD water (60 atoms): 1,333 s on 32 vCPUs (AMD EPYC)."]}